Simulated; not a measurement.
{"formula": "CaCoTe2O8", "space_group": "Cmmm", "property": "magnetic ordering temperature, exchange couplings and magnons", "method": {"name": "r²SCAN+U (U = 2.3 eV on Co) fit to collinear orders' energies, with a classical Monte Carlo", "program": "The DFT code and UppASD 6.0.2", "known_error": "On oxides and fluorides with a U it was mostly too low, and came within a quarter of the measured ordering temperature for 7 of 9 in our first test but only 1 of 11 in a second, where it gave 0.1 to 2 times the measured one, and it was far too high for a ferromagnetic iodide."}, "notes": ["These values belong to the calculated collinear order, which may well not be the real one, and another order would have others.", "The couplings are from the energies of collinear orders, with the relaxed crystal held. 10 runs were made, in cells of up to 24 atoms. The k-meshes have 32 to 36 points.", "They are fitted to E = −Σ J e·e over pairs of unit vectors, so a positive J favours parallel spins. There are 5 couplings, out to 9.1 Å, which take in those of longer bonds. The fit has no separate term for one bond within that reach, at 7.12 Å, so its coupling is either missing or taken in by others. They have as many terms as there are energies, so nothing tests the fit.", "The model leaves out anisotropy, which can hold a collinear order against a small gain.", "The Curie–Weiss temperature is much rougher than an ordering temperature, and can have the wrong sign where couplings compete.", "A coupling's neighbours are the number of such pairs that an atom of its first site has, on average.", "With the same couplings, quantum spins S would have mean-field and Curie–Weiss temperatures (S + 1)/S times as large as these classical ones.", "With a U the couplings and magnons may still be too strong. Classical spins order too low, which can hide that in the temperature.", "The values leave out spin–orbit coupling.", "The remaining notes are on the crystal's structure and ground state.", "In our tests on oxides, the gap in r²SCAN with a U missed measured ones by 0.5 eV on average, and was about as often too wide as too narrow.", "r²SCAN+U can choose the wrong magnetic order, or give one to a crystal that really has none."], "caution": "Some of these results are doubtful; see the notes after them.", "values": {"neel_temperature_K": null, "mean_field_temperature_K": null, "curie_weiss_temperature_K": -17, "model_keeps_the_order": false, "magnon_bandwidth_meV": null, "mean_spins_with_what_they_induce_μB": {"Co": 3.0}, "chief_couplings": [{"pair": "Co–Co", "distance_Å": 4.86, "neighbours": 4, "spins": "half opposed", "J_meV": -0.34}, {"pair": "Co–Co", "distance_Å": 6.24, "neighbours": 2, "spins": "parallel", "J_meV": -0.1}, {"pair": "Co–Co", "distance_Å": 6.62, "neighbours": 2, "spins": "opposed", "J_meV": -1.21}, {"pair": "Co–Co", "distance_Å": 7.91, "neighbours": 8, "spins": "half opposed", "J_meV": 0.0}, {"pair": "Co–Co", "distance_Å": 9.1, "neighbours": 4, "spins": "opposed", "J_meV": -0.09}]}, "structure": {"cell": {"a": 6.622, "b": 7.125, "c": 6.241}, "sites": [["Ca", "2a", 0, 0, 0], ["Co", "2d", 0, 0, 0.5], ["Te", "4l", 0, 0.5, 0.2549], ["O", "4i", 0, 0.3264, 0], ["O", "4j", 0, 0.3153, 0.5], ["O", "8o", 0.2202, 0, 0.2642]], "relaxed_in": "r²SCAN+U (U = 2.3 eV on Co)", "starting_structure": "a calculated one from the Alexandria database"}, "ground_state": {"method": "r²SCAN+U", "program": "dft", "energy_above_hull_meV_per_atom": 109, "magnetic_order": "antiferromagnetic"}, "notes_on_the_results": {"notes": ["All of one atom's couplings add up to: Co +2.59 meV. In such a sum each counts as positive where it favours this order. In the model, parallel spins lie 3.4 meV per spin above this order, with the structure held.", "Cooled in UppASD, the model ends in a spiral or canted state, 0.02 meV per spin below this order. That gain is 1.8% of the cooled state's energy. In that state the Co–Co pairs at 4.86 Å that are parallel in this order have a mean cosine of +0.17, and the Co–Co pairs at 4.86 Å that are opposed in this order have a mean cosine of −0.50.", "In a classical Monte Carlo (UppASD) the cooled state orders at 3.3 K, against 10 K in mean field. Since that state isn't the collinear order that was calculated, neither of its temperatures is given as a value."]}, "run_times": {"this_property": ["r²SCAN+U single point, 10 runs (24 atoms, spin-polarised): from 19 s to 48 s (both of those: 36 k-points) on 4 vCPUs (AMD EPYC), summing to 5.2 min.", "UppASD, classical Heisenberg Monte Carlo temperature scan with the model's ground state and spin waves (2 spins and 20 couplings per cell, supercells of some thousands of spins): 22 s on 16 vCPUs (AMD EPYC).", "Together these used 27 vCPU-minutes."]}}